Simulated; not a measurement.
{"formula": "PrInO3", "space_group": "Pnma", "property": "point defect", "of": {"defect": "interstitial O"}, "method": {"name": "HSE06 supercell at one k-point, with the atoms held where r²SCAN left them after a search in PBEsol, and corrected for its size", "program": "VASP 6.6.1, with our DFT code for the band gap and the permittivities, and pydefect 0.10.1 for the correction", "known_error": "This sort of defect wasn't checked systematically, but donors' levels deeper than 0.1 eV were 0.3 eV from measured ones on average, and anion vacancies' 0.5 eV."}, "notes": ["Charges from +2 to −2 were calculated, in a supercell of 80 atoms whose images lie 11.4 Å apart. There, at one mean-value k-point, away from Γ, VASP relaxed 16 defect structures with PBEsol, and then, with r²SCAN, the best at each charge that the defect held. A relaxation stops, often at its first step in the second functional, once it is predicted to gain under 4 meV more in the first or 8 meV in the second, and that gain is counted. One that runs out of steps may have up to 50 meV left. The size correction (after Kumagai and Oba) uses a static permittivity of 18 to 22 by axis.", "A real Pr ion may take a hole itself, and turn tetravalent, so a state or level that has holes on other atoms may not be real.", "Each charge's spin was chosen at a k-point that splits degenerate levels, and in PBEsol unless another came close there, so a higher one may be the true one. Only its likeliest places were calculated, so a lower one may have been missed. Only the nearest neighbours are listed, so longer bonds may be left out.", "The remaining notes are on the crystal's structure and ground state.", "Pr is calculated as trivalent, with its 4f electrons held in the core, so their moment and levels are left out. Its PAW file is pslibrary's, regenerated with an added f projector that was set by agreement with VASP.", "Pr's filled 4f level can really lie above the anions' bands, and narrow the gap greatly.", "The gap in r²SCAN is usually too narrow, unless a real 4f level lies inside it."], "caution": "Some of these results are doubtful; see the notes after them.", "structure": {"cell": {"a": 5.958, "b": 8.205, "c": 5.676}, "sites": [["Pr", "4c", 0.0606, 0.25, 0.4812], ["In", "4a", 0, 0, 0], ["O", "4c", 0.4526, 0.25, 0.6182], ["O", "8d", 0.1971, 0.5618, 0.6945]], "relaxed_in": "r²SCAN", "starting_structure": "a calculated one from the Materials Project"}, "values": {"host_band_gap_eV": 4.21, "stable_charges": [1, 0, -2], "transition_levels": [{"charges": "+1/0", "above_valence_band_eV": 0.51, "below_conduction_band_eV": 3.7}, {"charges": "0/-2", "above_valence_band_eV": 2.28, "below_conduction_band_eV": 1.93}]}, "ground_state": {"method": "r²SCAN", "program": "our DFT code", "energy_above_hull_meV_per_atom": 0, "magnetic_order_without_4f_moments": "none"}, "notes_on_the_results": {"notes": ["VASP then ran HSE06 on four of the defect's structures and on the perfect cell, with the atoms held. Those are the states that were stable in r²SCAN or might become so, and the hybrid hasn't tested any other charge. The valence-band top is the perfect cell's highest level, moved by r²SCAN's step from its k-point to the true top, and the gap of 4.2 eV is HSE06's by our DFT code. The 4f electrons of Pr are held in the core, so any band edge, level or trapping that they would bring is left out.", "As the Fermi level rises through the gap, the defect's charge goes from +1 to 0, then −2. (+1/0) lies 0.51 eV above the valence-band top and 3.70 eV below the conduction-band bottom. (0/−2) lies 2.28 eV above the valence-band top and 1.93 eV below the conduction-band bottom. It takes more than one electron at once (negative U), and there the charge −1 lies 0.27 eV higher.", "Counting from the valence-band top, the study from r²SCAN's energies, in the same gap, has (+1/0) at 0.77 eV; (0/−2) at 2.28 eV.", "At a charge of −2, it has 2 In at 2.18 to 2.22 Å, 2 Pr at 2.26 to 2.33 Å and 3 O at 2.44 to 2.47 Å, and 2 O atoms have moved 0.7 to 0.8 Å away from it. At a charge of 0, it has 1 O at 1.52 Å. At a charge of +1, with one unpaired electron and 81% of the atoms' spin on three O, it has 1 O at 1.40 Å, and one O atom has moved 0.9 Å away from it.", "At a charge of +1, HSE06 leaves a force of 1.8 eV/Å, net of any in the perfect cell, on an atom, so that state might gain up to some tenths of an eV by relaxing.", "HSE06 often makes so wide a gap too narrow, by a few tenths of an eV or, in the widest, by over 2 eV, so levels may lie further from one edge or both than is given, and one just inside the true gap may be missed.", "The remaining notes are on the crystal's structure and ground state.", "Learned potentials relaxed some other structures of this formula and put them higher, and DFT didn't calculate them, so one may still be lower."]}, "run_times": {"this_property": ["Our DFT code, r²SCAN single point (20 atoms, 36 k-points): 7 s on 4 vCPUs (AMD EPYC 9R45).", "Our DFT code, HSE06 single point with band energies (20 atoms, 24 k-points, bands at 2 k-points): 57 s on 16 vCPUs (AMD EPYC).", "Our DFT code, r²SCAN single point with band energies (20 atoms, 64 k-points, bands at 4 k-points): 18 s on 4 vCPUs (Intel Xeon 6975P-C).", "Our DFT code, r²SCAN DFPT Γ-point phonons, permittivity and Born charges with their ground state (20 atoms, 36 k-points, 144-point k-mesh for the field's response in a reduced basis): 27 min on 4 vCPUs (Intel Xeon 6975P-C).", "pydefect, finite-size charge corrections, 18 runs: 1 to 3 s each on 4 vCPUs, summing to 41 s.", "Its runs, timed or not, include those on the perfect crystal, and the semilocal search for the defect's structures."]}}